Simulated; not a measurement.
{"formula": "Rb2Cd(SeO3)2", "space_group": "R-3m", "property": "point defect", "of": {"defect": "N on O's site"}, "method": {"name": "HSE06 supercell at one k-point, with the atoms held where r²SCAN left them after a search in PBEsol, and corrected for its size", "program": "VASP 6.6.1, with our DFT code for the band gap and the permittivities, and pydefect 0.10.1 for the correction"}, "notes": ["Charges from +1 to −1 were calculated, in a supercell of 66 atoms whose images lie 11.0 Å apart. There, at one mean-value k-point, away from Γ, VASP relaxed nine defect structures with PBEsol, and then, with r²SCAN, the best at each charge that the defect held. A relaxation stops, often at its first step in the second functional, once it is predicted to gain under 4 meV more in the first or 8 meV in the second, and that gain is counted. One that runs out of steps may have up to 50 meV left. The size correction (after Kumagai and Oba) uses a static permittivity of 5.0 to 9.0 by axis.", "Only the nearest neighbours are listed, so longer bonds may be left out.", "The remaining notes are on the crystal's structure and ground state.", "The gap in r²SCAN is typically 20 to 30% too narrow, by our tests."], "caution": "Some of these results are doubtful; see the notes after them.", "structure": {"cell": {"a": 5.756, "c": 19.718}, "sites": [["Rb", "6c", 0, 0, 0.1968], ["Cd", "3a", 0, 0, 0], ["Se", "6c", 0, 0, 0.3732], ["O", "18h", 0.1546, 0.8454, 0.5903]], "relaxed_in": "r²SCAN", "starting_structure": "a measured one from the Crystallography Open Database"}, "values": {"host_band_gap_eV": 5.45, "stable_charges": [1, 0, -1], "transition_levels": [{"charges": "+1/0", "above_valence_band_eV": 0.89, "below_conduction_band_eV": 4.56}, {"charges": "0/-1", "above_valence_band_eV": 2.36, "below_conduction_band_eV": 3.09}]}, "ground_state": {"method": "r²SCAN", "program": "our DFT code", "energy_above_hull_meV_per_atom": 0, "magnetic_order": "none"}, "notes_on_the_results": {"notes": ["VASP then ran HSE06 on three of the defect's structures and on the perfect cell, with the atoms held. Those are the states that were stable in r²SCAN or might become so, and the hybrid hasn't tested any other charge. The valence-band top is the perfect cell's highest level, moved by r²SCAN's step from its k-point to the true top, and the gap of 5.4 eV is HSE06's by our DFT code.", "As the Fermi level rises through the gap, the defect's charge goes from +1 to 0, then −1. (+1/0) lies 0.89 eV above the valence-band top and 4.56 eV below the conduction-band bottom. (0/−1) lies 2.36 eV above the valence-band top and 3.09 eV below the conduction-band bottom.", "Counting from the valence-band top, the study from r²SCAN's energies, in the same gap, has (+1/0) at 0.99 eV; (0/−1) at 2.35 eV.", "At a charge of −1, it has 1 Se at 1.70 Å and 1 Cd at 2.19 Å, where O had 1 Se at 1.70 Å and 1 Cd at 2.33 Å. At a charge of 0, with one unpaired electron and 63% of the atoms' spin on one N, it has 1 Se at 1.70 Å and 1 Cd at 2.29 Å, where O had 1 Se at 1.70 Å and 1 Cd at 2.33 Å. At a charge of +1, it has 1 Se at 1.63 Å, where O had 1 Se at 1.70 Å, and one Se atom has moved 0.9 Å off its site.", "At a charge of +1, HSE06 leaves a force of 1.2 eV/Å, net of any in the perfect cell, on an atom, so that state might gain up to some tenths of an eV by relaxing.", "In the study in r²SCAN, the last hole at a charge of +1 is bound hardly more deeply, if at all, than one that traps itself in the perfect crystal, which gains 0.88 eV with its self-interaction avoided. So it may belong or pass to the host, and that charge may not be stable. HSE06 often makes so wide a gap too narrow, by a few tenths of an eV or, in the widest, by over 2 eV, so levels may lie further from one edge or both than is given, and one just inside the true gap may be missed."], "on_the_method": {"known_error": "Only two deep acceptors' levels were checked, which were 0.06 and 0.13 eV deeper than measured."}}, "run_times": {"this_property": ["Our DFT code, r²SCAN single point (11 atoms, 4×4×4 k-mesh): 9 s on 4 vCPUs (Intel Xeon).", "Our DFT code, HSE06 single point with band energies (11 atoms, 36 k-points, bands at 3 k-points): 24 s on 16 vCPUs (Intel Xeon).", "Our DFT code, r²SCAN single point with band energies (11 atoms, 108 k-points, bands at 4 k-points): 11 s on 4 vCPUs (Intel Xeon).", "Our DFT code, r²SCAN DFPT Γ-point phonons, permittivity and Born charges with their ground state (11 atoms, 4×4×4 k-mesh, further k-points of its own for the field's response): 36 s on 16 vCPUs (Intel Xeon).", "pydefect, finite-size charge corrections, 10 runs: 2 to 4 s each on 4 vCPUs, summing to 27 s.", "Its runs, timed or not, include those on the perfect crystal, and the semilocal search for the defect's structures."]}}